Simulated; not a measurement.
{"material": "amorphous SiZnO₃ on 4H-SiC", "family": "amorphous insulators on GaN and silicon carbide", "design": {"channel": "4H-SiC", "host": "Si", "guest": "Zn", "share": 0.5, "nitrogen": 0}, "what": "one cell of amorphous SiZnO₃", "formula": "Zn25O75Si25", "method": "Quenched from the melt with the learned potential PET-MAD, which also gave the vibrations, and relaxed with its cell in r²SCAN (our DFT code). The gap with vibrations is from one snapshot, so its difference from the gap at rest is noisy. A gap is at Γ. It passes over one filled level for every 20 anions, and up to as many empty ones that are spread over fewer than ten atoms. The optical permittivity is from r²SCAN in VASP.", "check_against_measurements": {"summary": "Barriers for holes were compared with 18 photoemission values from three groups, mostly of simple oxides on GaN. A change of insulator within one group's values was 0.63 eV off, against 1.03 eV for predicting no change, but among the metal oxides alone it was hardly better than predicting no change. Barriers for electrons failed the same check (1.6 eV off, no better than no change), and oxynitrides, the interface's own dipole and the other properties are unchecked.", "properties": {"barrier for holes": {"bar": "missed, with an error in a change of 0.63 eV, where 0.5 was allowed and predicting no change gives 1.03", "least_change_taken_as_resolved": "0.65 eV"}}, "failed": {"barrier for electrons": "an error in a change of 1.63 eV, against a bar of 0.50 and 1.60 for predicting no change"}}, "known_limit": "Against 12 measured cases on GaN and SiC, ten of this method's conduction edges were within about 0.8 eV, as often high as low. MgO's was about 3 eV too low, and that of an oxide of Al and Ti 1.5 eV too high. So a change in the barrier for electrons between insulators was no better than predicting none.", "caveats": ["By our own rule, a cell is partly crystallised if its cations' strongest Bragg peak is over half a perfect crystal's. Glassy ones have 0.15 to 0.4 of it, and some lie between.", "The hybrid's gaps of these glasses can miss those of real films by about 2 eV either way. Silica's is 9.9 eV against a measured 8.9 (Afanas'ev and Stesmans, 2000), and MgO's barriers on GaN are 2.3 eV for holes and 0.1 for electrons, against a measured 1.2 and 2.8 (Supardan and colleagues, 2019)."], "quench_ps": 15.0, "partly_crystallised": false, "density_g_cm3": 3.502, "optical_permittivity_zz": 2.721, "gap_ev": {"r2scan": 3.367, "hse06": 4.639, "dielectric_dependent_pbe0": 6.61, "dielectric_dependent_pbe0_with_vibrations": 6.294}, "cations": {"Si": {"anions_around": 4.0, "median_bond_angstrom": 1.625}, "Zn": {"anions_around": 3.84, "median_bond_angstrom": 1.983}}, "largest_force_left_ev_angstrom": 0.043, "structure_from_learned_potential": {"lattice_angstrom": [[11.963, 0.0, 0.0], [0.0, 11.963, 0.0], [0.0, 0.0, 11.963]], "sites_fractional": [["O", 0.2289, 0.6351, 0.4146], ["O", 0.2851, 0.8037, 0.551], ["O", 0.5736, 0.5135, 0.956], ["O", 0.0459, 0.1435, 0.974], ["Si", 0.814, 0.3788, 0.323], ["O", 0.4325, 0.244, 0.0247], ["Si", 0.4553, 0.3433, 0.723], ["O", 0.8821, 0.3333, 0.4326], ["Si", 0.57, 0.4656, 0.3106], ["O", 0.4198, 0.7417, 0.3848], ["O", 0.4996, 0.3545, 0.2747], ["O", 0.6792, 0.9212, 0.4119], ["Zn", 0.2854, 0.7571, 0.0129], ["O", 0.1109, 0.6407, 0.9351], ["Si", 0.4702, 0.0127, 0.9072], ["O", 0.5286, 0.1057, 0.5683], ["Si", 0.6507, 0.7082, 0.6817], ["Si", 0.1166, 0.749, 0.8509], ["Si", 0.4057, 0.1617, 0.5557], ["Si", 0.675, 0.9354, 0.2691], ["Zn", 0.9082, 0.8664, 0.1143], ["Zn", 0.0918, 0.977, 0.0027], ["Zn", 0.5953, 0.1391, 0.7199], ["Zn", 0.0862, 0.0822, 0.6165], ["O", 0.1064, 0.5383, 0.2796], ["Si", 0.3044, 0.0681, 0.2048], ["Zn", 0.8233, 0.0882, 0.2687], ["O", 0.068, 0.8075, 0.5606], ["Si", 0.3957, 0.2784, 0.3206], ["O", 0.0246, 0.5049, 0.0821], ["O", 0.2627, 0.1035, 0.0784], ["Si", 0.322, 0.1861, 0.9823], ["O", 0.5104, 0.5157, 0.4218], ["O", 0.9305, 0.9408, 0.956], ["Zn", 0.2753, 0.0814, 0.7305], ["O", 0.8299, 0.1684, 0.8218], ["Zn", 0.6683, 0.0636, 0.4978], ["Si", 0.489, 0.7687, 0.875], ["O", 0.3578, 0.9481, 0.2117], ["O", 0.4038, 0.7335, 0.1146], ["O", 0.169, 0.8452, 0.9348], ["O", 0.7254, 0.0671, 0.6512], ["Zn", 0.5019, 0.8687, 0.0987], ["Zn", 0.5327, 0.6276, 0.073], ["O", 0.5748, 0.0387, 0.8346], ["O", 0.8116, 0.1231, 0.434], ["O", 0.4155, 0.2425, 0.4478], ["O", 0.026, 0.7229, 0.3654], ["O", 0.0323, 0.1718, 0.486], ["O", 0.5788, 0.7595, 0.9763], ["O", 0.3762, 0.4127, 0.803], ["Si", 0.1354, 0.6684, 0.3101], ["Zn", 0.0127, 0.2148, 0.1216], ["O", 0.8134, 0.1194, 0.0964], ["O", 0.8957, 0.4679, 0.2621], ["O", 0.0176, 0.33, 0.8496], ["O", 0.5947, 0.8368, 0.2254], ["O", 0.6998, 0.8052, 0.6013], ["O", 0.1309, 0.1595, 0.7604], ["Zn", 0.4292, 0.53, 0.8798], ["O", 0.046, 0.9427, 0.3832], ["Zn", 0.3403, 0.7966, 0.2528], ["Si", 0.7784, 0.2491, 0.1101], ["Zn", 0.9426, 0.9128, 0.7986], ["O", 0.7468, 0.6624, 0.7654], ["Zn", 0.5711, 0.7039, 0.3206], ["O", 0.7662, 0.4038, 0.8614], ["O", 0.0671, 0.3317, 0.2228], ["Si", 0.9953, 0.6213, 0.0126], ["O", 0.4954, 0.4182, 0.6159], ["O", 0.2767, 0.3409, 0.3154], ["O", 0.3856, 0.6794, 0.8915], ["O", 0.1908, 0.7376, 0.7372], ["O", 0.6959, 0.435, 0.3498], ["O", 0.9893, 0.7623, 0.8018], ["O", 0.8057, 0.9213, 0.2295], ["Zn", 0.2292, 0.4695, 0.3952], ["O", 0.1688, 0.9517, 0.6862], ["Si", 0.8394, 0.1136, 0.7001], ["Si", 0.0206, 0.4572, 0.209], ["Si", 0.1807, 0.8287, 0.6344], ["Zn", 0.8727, 0.0906, 0.9516], ["O", 0.8738, 0.2272, 0.6231], ["O", 0.8992, 0.5768, 0.9249], ["O", 0.2213, 0.2618, 0.9321], ["Si", 0.5019, 0.5359, 0.5549], ["Zn", 0.9128, 0.4131, 0.9458], ["O", 0.784, 0.27, 0.2469], ["Si", 0.3355, 0.7008, 0.4808], ["O", 0.356, 0.0927, 0.8792], ["O", 0.9261, 0.4883, 0.6767], ["Si", 0.07, 0.017, 0.2712], ["O", 0.9859, 0.1231, 0.2591], ["O", 0.604, 0.6061, 0.6055], ["O", 0.0596, 0.9438, 0.1587], ["Si", 0.1016, 0.2272, 0.8737], ["Zn", 0.6194, 0.3449, 0.9247], ["O", 0.5662, 0.5671, 0.2217], ["Si", 0.0017, 0.83, 0.4449], ["O", 0.7056, 0.7021, 0.4022], ["O", 0.3954, 0.1645, 0.2435], ["Zn", 0.7133, 0.5564, 0.8829], ["O", 0.8863, 0.3168, 0.0667], ["O", 0.3873, 0.2386, 0.6695], ["Zn", 0.5432, 0.1554, 0.1215], ["O", 0.1925, 0.0805, 0.285], ["Zn", 0.8714, 0.3484, 0.7501], ["O", 0.1955, 0.738, 0.2173], ["O", 0.4204, 0.8869, 0.8826], ["O", 0.298, 0.0835, 0.5669], ["Si", 0.9007, 0.2086, 0.4874], ["O", 0.5457, 0.7539, 0.7532], ["O", 0.6374, 0.0631, 0.2471], ["Zn", 0.9076, 0.6227, 0.7606], ["Si", 0.7401, 0.8084, 0.4708], ["O", 0.9582, 0.7193, 0.0908], ["O", 0.3856, 0.6074, 0.565], ["O", 0.9388, 0.0217, 0.6858], ["Zn", 0.0247, 0.4444, 0.5749], ["O", 0.5657, 0.2895, 0.7816], ["O", 0.1258, 0.3905, 0.4822], ["O", 0.4986, 0.0174, 0.0397], ["O", 0.6548, 0.273, 0.0652], ["O", 0.8722, 0.8371, 0.4748], ["Zn", 0.1194, 0.2653, 0.3706]]}, "structure_after_r2scan": {"lattice_angstrom": [[11.782, 0.28, -0.005], [0.28, 12.053, 0.106], [-0.005, 0.106, 11.815]], "sites_fractional": [["O", 0.2375, 0.6342, 0.4048], ["O", 0.2817, 0.8051, 0.5381], ["O", 0.5816, 0.5033, 0.9594], ["O", 0.048, 0.1361, 0.9724], ["Si", 0.8205, 0.387, 0.3296], ["O", 0.4266, 0.2192, 0.0336], ["Si", 0.4444, 0.3466, 0.7308], ["O", 0.8831, 0.3314, 0.443], ["Si", 0.5782, 0.4639, 0.3172], ["O", 0.4248, 0.7467, 0.3775], ["O", 0.537, 0.3424, 0.2813], ["O", 0.6744, 0.9287, 0.406], ["Zn", 0.2828, 0.7452, 0.0322], ["O", 0.1162, 0.6318, 0.9315], ["Si", 0.4259, 0.9992, 0.9003], ["O", 0.522, 0.1447, 0.5436], ["Si", 0.6441, 0.7051, 0.6733], ["Si", 0.1218, 0.7442, 0.8519], ["Si", 0.3916, 0.1969, 0.5382], ["Si", 0.6824, 0.9384, 0.2606], ["Zn", 0.9253, 0.8608, 0.1258], ["Zn", 0.1002, 0.9723, 0.0055], ["Zn", 0.5586, 0.1327, 0.7138], ["Zn", 0.0674, 0.0749, 0.6373], ["O", 0.1124, 0.546, 0.2687], ["Si", 0.3117, 0.0796, 0.2297], ["Zn", 0.8455, 0.0834, 0.2816], ["O", 0.0646, 0.796, 0.5648], ["Si", 0.4087, 0.3002, 0.3058], ["O", 0.0283, 0.4962, 0.0769], ["O", 0.2355, 0.1475, 0.1296], ["Si", 0.3032, 0.1796, 0.0106], ["O", 0.5045, 0.5039, 0.4259], ["O", 0.9331, 0.9374, 0.9706], ["Zn", 0.2862, 0.0711, 0.6995], ["O", 0.7915, 0.1542, 0.8451], ["Zn", 0.6572, 0.0685, 0.4957], ["Si", 0.4798, 0.7508, 0.8713], ["O", 0.3755, 0.9673, 0.1911], ["O", 0.4233, 0.7443, 0.1153], ["O", 0.1677, 0.8347, 0.941], ["O", 0.6996, 0.0616, 0.6632], ["Zn", 0.5298, 0.865, 0.0734], ["Zn", 0.5366, 0.6199, 0.0725], ["O", 0.4359, 0.0509, 0.774], ["O", 0.8034, 0.126, 0.4391], ["O", 0.3829, 0.2954, 0.4419], ["O", 0.0352, 0.7334, 0.3545], ["O", 0.0166, 0.171, 0.5134], ["O", 0.5862, 0.741, 0.9597], ["O", 0.3609, 0.4115, 0.8141], ["Si", 0.1463, 0.6718, 0.2991], ["Zn", 0.0378, 0.2141, 0.1246], ["O", 0.8405, 0.1248, 0.1196], ["O", 0.9063, 0.4703, 0.2698], ["O", 0.0107, 0.3171, 0.8374], ["O", 0.6146, 0.8374, 0.2102], ["O", 0.6828, 0.8088, 0.5955], ["O", 0.1434, 0.1497, 0.7612], ["Zn", 0.4302, 0.5119, 0.8964], ["O", 0.0376, 0.9449, 0.3961], ["Zn", 0.3524, 0.8197, 0.2444], ["Si", 0.7899, 0.2523, 0.1173], ["Zn", 0.93, 0.907, 0.8142], ["O", 0.7459, 0.6649, 0.759], ["Zn", 0.5761, 0.7064, 0.3075], ["O", 0.7718, 0.4097, 0.8455], ["O", 0.0806, 0.3328, 0.2283], ["Si", 0.9994, 0.6154, 0.0092], ["O", 0.5031, 0.4297, 0.6396], ["O", 0.3207, 0.3922, 0.2551], ["O", 0.3824, 0.6632, 0.9045], ["O", 0.1994, 0.7381, 0.738], ["O", 0.7068, 0.4522, 0.3661], ["O", 0.9916, 0.7616, 0.8015], ["O", 0.8202, 0.9249, 0.2388], ["Zn", 0.2398, 0.4561, 0.3736], ["O", 0.1722, 0.9496, 0.6735], ["Si", 0.8095, 0.1121, 0.7194], ["Si", 0.0302, 0.4581, 0.2089], ["Si", 0.1814, 0.8245, 0.63], ["Zn", 0.8762, 0.0892, 0.966], ["O", 0.8399, 0.2259, 0.6377], ["O", 0.9003, 0.5768, 0.9216], ["O", 0.2143, 0.2609, 0.9391], ["Si", 0.5048, 0.5355, 0.5579], ["Zn", 0.9153, 0.4103, 0.9403], ["O", 0.7858, 0.2851, 0.2516], ["Si", 0.3387, 0.7013, 0.4713], ["O", 0.3066, 0.0555, 0.9496], ["O", 0.9405, 0.4972, 0.6653], ["Si", 0.0851, 0.0134, 0.2874], ["O", 0.0112, 0.1326, 0.279], ["O", 0.6132, 0.6038, 0.5925], ["O", 0.07, 0.9496, 0.1697], ["Si", 0.1036, 0.2186, 0.8706], ["Zn", 0.643, 0.3332, 0.9102], ["O", 0.569, 0.564, 0.2244], ["Si", 0.9999, 0.8265, 0.447], ["O", 0.7087, 0.7087, 0.3948], ["O", 0.4008, 0.1697, 0.2714], ["Zn", 0.7108, 0.5615, 0.8805], ["O", 0.8954, 0.318, 0.0674], ["O", 0.3733, 0.2602, 0.6598], ["Zn", 0.5572, 0.1373, 0.0979], ["O", 0.2126, 0.0487, 0.3199], ["Zn", 0.8767, 0.3628, 0.7302], ["O", 0.2111, 0.7395, 0.2045], ["O", 0.4062, 0.8676, 0.8846], ["O", 0.2948, 0.1096, 0.5402], ["Si", 0.8836, 0.2082, 0.5046], ["O", 0.5296, 0.7389, 0.7438], ["O", 0.6359, 0.0608, 0.2253], ["Zn", 0.9111, 0.6269, 0.7556], ["Si", 0.7343, 0.812, 0.4673], ["O", 0.9673, 0.7121, 0.0925], ["O", 0.3896, 0.6145, 0.5659], ["O", 0.9194, 0.0249, 0.7062], ["Zn", 0.0414, 0.4471, 0.565], ["O", 0.5507, 0.2754, 0.791], ["O", 0.1345, 0.3841, 0.4652], ["O", 0.5321, 0.0053, 0.9872], ["O", 0.6685, 0.2604, 0.0553], ["O", 0.8684, 0.8323, 0.479], ["Zn", 0.0864, 0.2549, 0.3826]]}, "run_times": ["r²SCAN and HSE06 on the channel's crystal in our DFT code (8 atoms): 8 s on 16 vCPUs (Intel Xeon).", "melt, quench and vibrations of the glass with PET-MAD, 6 runs (125 atoms): 3,108 to 3,259 s each on 4 vCPUs (AMD EPYC).", "r²SCAN relaxation of the glass in our DFT code, 6 runs (125 atoms): 172 to 608 s each on 16 vCPUs (AMD EPYC, Intel Xeon).", "levels of the glass in our DFT code, once with HSE06 and twice with dielectric-dependent PBE0, 6 runs (125 atoms): 510 to 662 s each on 16 vCPUs (AMD EPYC, Intel Xeon).", "melt and quench of the insulator on the channel with PET-MAD, 10 runs (295 atoms): 763 to 2,133 s each on 16 vCPUs (AMD EPYC, Intel Xeon).", "r²SCAN relaxation of the stack in our DFT code, 10 runs (391 atoms): 216 to 434 s each on 16 vCPUs (Intel Xeon)."]}